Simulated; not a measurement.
{"formula": "CuSb3(PO4)6", "space_group": "R3", "property": "lattice thermal conductivity", "of": {"temperature_K": 600}, "method": {"name": "the phonons' Boltzmann equation with three-phonon, four-phonon and isotope scattering but none by spins, and wave-like tunnelling between branches, on forces from r²SCAN", "program": "The DFT code, phono3py 4.13 and FourPhonon 1.3, with our own scripts for the force constants", "known_error": "In our test of r²SCAN near 300 K on 7 crystals with such strongly damped phonons, it was typically a factor of 1.4 from the measured value, and mostly too low. None of those was a metal or a magnet, or held hydrogen."}, "notes": ["The crystal is taken as perfectly ordered, and any mixing of its elements on one kind of site, as in a solid solution, would usually lower the conductivity, and greatly if their masses differ widely.", "The conductivity is a mean over directions, for the perfect lattice as it is at 0 K, whether or not that survives to this temperature.", "The force constants were fitted to the forces in 92 randomly displaced supercells, with Born charges found by perturbation theory with PBEsol+U, on the crystal as relaxed in that, with a U of 7 eV on Cu.", "The forces are those of the ferromagnetic state that was calculated, at 0 K. Heat that the spins carry is left out, and so is their scattering of phonons. That scattering would lower the lattice's part, above all where the spins are disordered. In our test at 300 K, MnF₂, MnO and MnTe, and NiO and Fe₂O₃ with a U, came out at 0.7 to 1.4 times their measured conductivities, but Cr₂O₃ at 3.4 times.", "The strongest bonds set the cubic forces' share, which says little of a loosely held atom.", "The carriers' medians are weighted by the heat that each mode carries, and that of the free path needn't be the product of the other two. These medians follow whichever modes still carry the heat, so more scattering can raise them.", "Branches are counted from the lowest at each wavevector.", "The phonons' mesh has 225 wavevectors, and a listed mode's share of the heat is that of all its equivalent wavevectors together. The modes nearest Γ also stand for the longer waves that the mesh misses, so their shares, and those of the lowest frequencies, depend on the mesh. The four-phonon rates are sampled at random, so the lifetime and share of a mode that is scattered mostly that way can be far off.", "Tunnelling between branches is in the conductivity, and is left out of the shares of the heat and of the medians.", "An element's sites are numbered in the order in which the structure lists them.", "The heat capacity and the diffusivity too are the vibrations' alone.", "Wavevectors q are in the reciprocal axes of the conventional cell.", "The values leave out spin–orbit coupling.", "The remaining notes are on the crystal's structure and ground state.", "r²SCAN can choose the wrong magnetic order, or give one to a crystal that really has none."], "caution": "Some of these results are doubtful; see the notes after them.", "values": {"conductivity_W_per_m_K": 1.3, "conductivity_by_axis_W_per_m_K": {"a": 1.3, "b": 1.3, "c": 1.3}, "isotopically_pure_conductivity_W_per_m_K": 1.3, "conductivity_in_100_nm_grains_W_per_m_K": 1.3, "frequency_below_which_heat_is_carried_in_100_nm_grains_cm-1": {"50%": 63, "90%": 277}, "percent_of_heat_by_the_lowest_three_branches_in_100_nm_grains": 55, "lattice_thermal_diffusivity_mm2_per_s": 0.48, "isochoric_heat_capacity_MJ_per_m3_K": 2.76, "heat_carriers": {"median_free_path_nm": 4.1, "median_speed_km_per_s": 2.8, "median_lifetime_ps": 1.3, "percent_of_heat_capacity_that_carries_half_the_heat": 0.55}, "frequency_below_which_heat_is_carried_cm-1": {"50%": 59, "90%": 267}, "percent_of_heat_by_frequency_cm-1": {"0 to 50": 42, "50 to 100": 23, "100 to 150": 13, "150 to 200": 7, "200 to 250": 4, "250 to 300": 3, "300 to 350": 2, "350 to 400": 2, "over 400": 3}, "percent_of_heat_by_branch": {"1": 20, "2": 26, "3": 12, "4": 3, "5": 3, "6": 2, "7 to 102": 34}, "modes_that_carry_the_most_heat": [{"branch": 2, "at": "q = (1/5, 0, 0)", "equivalent_wavevectors": 6, "frequency_cm-1": 37, "speed_km_per_s": 3.9, "lifetime_ps": 4.9, "percent_of_heat": 7.2}, {"branch": 2, "at": "q = (0, 1/5, 1/3)", "equivalent_wavevectors": 6, "frequency_cm-1": 37, "speed_km_per_s": 3.4, "lifetime_ps": 6.7, "percent_of_heat": 6.1}, {"branch": 1, "at": "q = (1/5, 0, 0)", "equivalent_wavevectors": 6, "frequency_cm-1": 33, "speed_km_per_s": 3.6, "lifetime_ps": 3.6, "percent_of_heat": 4.7}, {"branch": 3, "at": "q = (0, 0, 1/3)", "equivalent_wavevectors": 2, "frequency_cm-1": 27, "speed_km_per_s": 5.2, "lifetime_ps": 11, "percent_of_heat": 4.6}, {"branch": 1, "at": "q = (0, 1/5, 1/3)", "equivalent_wavevectors": 6, "frequency_cm-1": 32, "speed_km_per_s": 3.0, "lifetime_ps": 4.9, "percent_of_heat": 3.7}, {"branch": 1, "at": "q = (1/5, 0, 1/3)", "equivalent_wavevectors": 6, "frequency_cm-1": 35, "speed_km_per_s": 3.4, "lifetime_ps": 3.0, "percent_of_heat": 2.8}, {"branch": 2, "at": "q = (1/5, 0, 1/3)", "equivalent_wavevectors": 6, "frequency_cm-1": 42, "speed_km_per_s": 3.9, "lifetime_ps": 2.2, "percent_of_heat": 2.8}, {"branch": 3, "at": "q = (1/5, 0, 1/3)", "equivalent_wavevectors": 6, "frequency_cm-1": 58, "speed_km_per_s": 4.3, "lifetime_ps": 1.5, "percent_of_heat": 2.2}], "heat_capacity_weighted_anharmonic_linewidth_percent_of_frequency": 5.5, "that_linewidth_without_four_phonon_scattering_percent": 3.4, "cubic_forces_at_classical_thermal_displacements_percent_of_harmonic": 18, "four_phonon_percent_of_heat_carrying_phonons_scattering": 37, "tunnelling_percent_of_conductivity": 59}, "structure": {"cell": {"a": 8.249, "c": 22.212}, "sites": [["Cu", "3a", 0, 0, -0.0001], ["Sb", "3a", 0, 0, 0.2087], ["Sb", "3a", 0, 0, 0.4937], ["Sb", "3a", 0, 0, 0.7016], ["P", "9b", 0.0036, 0.2839, 0.0983], ["P", "9b", 0.0052, 0.7126, 0.6022], ["O", "9b", 0.0324, 0.2022, 0.4404], ["O", "9b", 0.0849, 0.2223, 0.752], ["O", "9b", 0.0887, 0.2221, 0.0501], ["O", "9b", 0.1347, 0.6661, 0.208], ["O", "9b", 0.1439, 0.4616, 0.8266], ["O", "9b", 0.1657, 0.7001, 0.9292], ["O", "9b", 0.1963, 0.7526, 0.3177], ["O", "9b", 0.2011, 0.7589, 0.6155]], "relaxed_in": "r²SCAN", "starting_structure": "a calculated one from the Alexandria database"}, "ground_state": {"method": "r²SCAN", "program": "dft", "energy_above_hull_meV_per_atom": 0, "magnetic_order": "ferromagnetic", "kind_of_order_is_decided_in_this_method": false}, "notes_on_the_results": {"notes": ["The conductivity would be 38% higher without four-phonon scattering, and unchanged in the relaxation-time approximation.", "Our own correction for the longest sound waves, which phono3py's mesh samples poorly, gives 6% of the conductivity.", "The grains' walls are taken to scatter every phonon. The conductivity in grains includes 0.78 W/(m K) of tunnelling, which was calculated again with the walls' scattering added to the modes' widths.", "Tunnelling isn't calculated again for the mean values without four-phonon scattering and with one isotope of each element, but is held at 0.78 W/(m K).", "By the fitted force constants, the lowest optical mode at Γ is 82 cm⁻¹, with 85% of its kinetic energy on O (20% on O7 and 17% on O3); and the lowest mode of the waves that double the cell, at q = (1/2, 0, 1/2), is 54 cm⁻¹, with 62% of its kinetic energy on O (13% on O4 and 12% on O5), 21% on Sb (11% on Sb3) and 11% on P. A mode can be low because its atoms are heavy, so these shares needn't show which atom is held most loosely.", "At 600 K its phonons are strongly damped. Heat then also shifts their frequencies, which is left out, and can change the value by a third or more.", "A separate calculation of its harmonic spectrum, by frozen waves, found no imaginary mode at its own wavevectors.", "The remaining notes are on the crystal's structure and ground state.", "Learned potentials relaxed some other structures of this formula and put them higher, and DFT didn't calculate them, so one may still be lower.", "The magnetic order is undecided, since the lowest states are too close to rank with confidence. The spins lie 8.2 Å or more apart and hardly couple, so they would be paramagnetic at all but the lowest temperatures.", "Without a U, the gap in r²SCAN of a compound with moments on an open d shell can be several times too narrow."]}, "run_times": {"this_property": ["Drawing of randomly displaced supercells: 6 s on 4 vCPUs (Intel Xeon).", "r²SCAN single point, 96 runs (spin-polarised): from 20 s (102 atoms, 4 k-points) to 3.2 min (170 atoms, 4 k-points) on 16 vCPUs, summing to 98 min.", "PBEsol+U single point (34 atoms, 25 k-points, spin-polarised): 28 s on 4 vCPUs (AMD EPYC).", "PBEsol+U single point (34 atoms, 98 k-points, spin-polarised): 24 s on 16 vCPUs (AMD EPYC).", "PBEsol+U relaxation (34 atoms, 25 k-points, spin-polarised, 7 steps): 17 s on 16 vCPUs (AMD EPYC).", "PBEsol+U single point with band energies, 3 runs (34 atoms, 98 k-points, spin-polarised): from 24 s (bands at 7 k-points) to 52 s (bands at 45 k-points) on 16 vCPUs, summing to 1.9 min.", "PBEsol+U DFPT permittivity and Born charges with their ground state (34 atoms, 4×4×4 k-mesh, further k-points of its own for the field's response, spin-polarised): 1.7 min on 16 vCPUs (Intel Xeon).", "phono3py and FourPhonon, phonon Boltzmann transport with three-phonon scattering and randomly sampled four-phonon processes, after a fit of force constants to given forces (34 atoms, 225 three-phonon q-points): 16 min on 16 vCPUs (AMD EPYC).", "Together these used 31 vCPU-hours."]}}